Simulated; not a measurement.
{"material": "amorphous SiO₂/largely crystalline HfO₂ with an oxide layer of 75% Lu and 25% Sc", "family": "dipole layers between amorphous silica and largely crystalline hafnia", "design": {"dopant": "Sc", "codopant": "Lu", "share": 75}, "added_cations_1e14_per_cm2": {"Lu": 5.44, "Sc": 1.81}, "method": "Learned potentials made this structure. NEP89 quenched the two films, and PET-MAD relaxed them, and then, with every mass set to 25 u, melted the middle of the stack at 5000 K, held it at 3200 K for 4.5 ps, cooled it to 1400 K in 9 ps and then to 100 K, and relaxed it. r²SCAN at 500 eV (PAW, Γ point, dipole correction) then relaxed it for up to 12 steps, towards 0.12 eV/Å. Atoms tagged 0 stayed where the potentials put them, and those tagged 2 moved as one body. The undoped stacks' and crystalline oxides' values were calculated beforehand in the DFT code, with the same PAW files. A threshold shift is the vacuum step of a blank, which is the same stack with a layer of HfO₂, less this stack's.", "check_against_measurements": "This method missed its check: for six elements, differences between mean shifts were 0.32 V off, where 0.25 was allowed and predicting no change gives 0.44. That supports a large change's direction, and not its size. The other quantities are unchecked. No measured shift was compared for Lu. Measured with Sc alone, in other stacks: −0.05 V for a whole film of its oxide, with fixed charge taken out (Adachi et al., ECS Transactions 11(4), 157, 2007).", "limits": "There is no silicon channel, gate metal or fixed charge, and the layer was put at the interface by hand. The potentials have no explicit long-range electrostatics. PET-MAD's energies favour large dipoles more than r²SCAN's do, so it probably exaggerates differences between layers. The slab's free faces can set its gap. The melt's height is fixed by an assumed volume for each oxide, which the added thickness mostly repeats.", "note": "This is one small glass. Its step scatters from glass to glass by 0.6 to 1.2 V, depending on the layer, so only the mean of many is a prediction. A state's shares are as the DFT code divides it among the atoms, and another division would give other shares.", "zero_of_the_shifts": "The blank only adds HfO₂ to HfO₂, which should shift nothing, yet its vacuum step lies 0.26 ± 0.05 V from that of the stack with no layer, for an unknown cause. So the zero of these shifts is unsure by about that much, and those from the blank were mostly more negative than the measured ones. This layer's mean shift is negative from the blank and positive from the stack with no layer, so the calculation doesn't show which way it moves a threshold.", "threshold_shift_of_all_cells_V": {"mean": -0.256, "standard_error": 0.078, "cells": 124, "mean_from_the_stack_with_no_layer": 0.012}, "r2SCAN": {"vacuum_step_hafnia_less_silica_eV": -0.261, "slab_gap_eV": 2.957, "highest_filled_state_shares": {"Si": 0.0, "O": 0.94, "Hf": 0.06, "Lu": 0.0, "Sc": 0.0}, "lowest_empty_state_shares": {"Si": 0.46, "O": 0.53, "Hf": 0.0, "Lu": 0.01, "Sc": 0.0}, "threshold_shift_V": -0.9, "largest_force_left_eV_per_angstrom": 0.082, "dopants": {"Lu": {"effective_coordination_number": 5.3, "oxygen_bond_angstrom": 2.198, "share_of_its_oxygens_on_Si": 0.73, "share_of_its_oxygens_on_Hf": 0.32}, "Sc": {"effective_coordination_number": 4.6, "oxygen_bond_angstrom": 2.046, "share_of_its_oxygens_on_Si": 0.56, "share_of_its_oxygens_on_Hf": 0.44}}, "Si_O_Si_bridges": 37, "oxygens_on_one_Si": 21, "O_O_bonds": 0}, "structure_from_the_learned_potentials": {"cell_angstrom": [10.5, 10.5, 29.0], "elements": "Si Si O O Si O Si O Si Si O O O O O O Si O O Si O O Si O O O O O Si O O O O Si O O Si Si O O Si O Si Si O O Si Si O O O O O O Si O O O O O O O Si O O Si O Si Si O O Si O O O O O O Hf O Hf O O O Hf O O O O O O O Hf O O Hf O O O Hf O Hf Hf Hf Hf O Hf O Hf Hf O Hf O O O O O Hf O O Hf Hf O O Hf Hf O O O O O O O O O Hf Hf O O O Hf O Hf Hf Lu Lu O O O Lu O O O O O Sc O Lu O O Lu Sc O Lu", "tags": "01010000111000011101111001001111111001100001110001010110001110011110111022211112211121111122122211112122122121122121211221212111121112221121111211111111111111111111", "positions_angstrom": [[4.026, 0.804, 6.094], [4.402, 2.657, 14.87], [7.85, 9.579, 5.248], [8.654, 4.1, 15.074], [6.425, 9.243, 6.005], [7.815, 1.216, 8.462], [9.622, 6.257, 5.923], [5.628, 2.714, 8.741], [5.465, 6.747, 15.879], [0.416, 4.804, 11.698], [4.001, 6.406, 12.275], [0.784, 2.546, 5.403], [5.471, 4.987, 5.454], [0.204, 5.222, 5.223], [9.85, 6.064, 7.542], [7.991, 6.828, 9.809], [6.58, 1.644, 9.475], [1.538, 0.87, 12.617], [6.724, 6.075, 7.515], [6.891, 6.053, 9.055], [0.136, 4.772, 9.987], [3.702, 3.844, 10.252], [8.305, 3.994, 13.462], [9.876, 7.841, 5.576], [8.093, 5.905, 5.414], [4.144, 3.242, 13.344], [2.8, 4.302, 5.342], [1.184, 4.244, 7.416], [8.749, 8.135, 10.634], [5.703, 0.36, 10.008], [1.396, 6.668, 8.756], [2.193, 1.594, 9.604], [7.74, 2.462, 13.323], [4.682, 4.001, 9.07], [5.805, 5.156, 9.718], [3.598, 0.368, 7.627], [8.024, 10.09, 8.371], [1.355, 8.081, 9.609], [6.789, 0.148, 12.377], [4.524, 2.376, 5.938], [1.084, 0.961, 5.706], [5.212, 10.276, 5.621], [9.383, 9.387, 5.818], [7.804, 1.435, 12.111], [10.342, 8.091, 10.354], [5.064, 8.67, 11.64], [1.238, 4.073, 5.804], [2.177, 0.593, 8.416], [4.113, 4.438, 7.595], [4.286, 1.046, 14.851], [6.049, 7.687, 5.607], [4.102, 0.541, 12.106], [2.629, 0.649, 5.225], [8.165, 9.425, 9.829], [5.395, 10.318, 11.536], [6.734, 9.429, 7.608], [9.28, 9.691, 7.423], [1.032, 0.646, 7.294], [3.03, 3.324, 15.586], [9.698, 7.387, 17.32], [0.863, 6.218, 12.39], [10.432, 10.447, 5.124], [4.257, 4.004, 6.037], [7.301, 2.242, 10.789], [7.184, 5.015, 12.98], [10.499, 0.654, 13.045], [9.321, 0.875, 11.926], [0.467, 5.274, 8.436], [3.559, 7.923, 11.935], [8.118, 7.993, 12.096], [2.925, 8.598, 13.277], [6.55, 6.152, 5.921], [5.507, 9.886, 23.064], [7.973, 8.467, 21.721], [2.957, 10.01, 23.177], [1.733, 8.374, 17.636], [5.815, 3.15, 15.562], [0.192, 1.217, 21.149], [2.603, 3.18, 17.701], [10.48, 10.037, 23.22], [9.809, 1.463, 22.867], [4.008, 3.147, 19.409], [0.221, 8.351, 21.124], [4.205, 9.945, 18.708], [9.576, 4.8, 22.734], [1.749, 6.284, 15.378], [9.302, 3.036, 19.553], [6.404, 3.411, 18.539], [1.388, 10.174, 19.418], [0.309, 4.848, 21.163], [3.068, 6.667, 23.104], [7.997, 4.615, 21.55], [5.089, 4.893, 19.083], [0.572, 3.126, 23.013], [8.442, 6.492, 23.195], [6.728, 10.071, 21.494], [9.232, 6.554, 19.657], [1.041, 4.768, 17.461], [5.417, 8.451, 20.926], [2.521, 6.488, 17.496], [5.537, 1.411, 21.258], [5.201, 8.246, 18.88], [4.212, 8.349, 22.615], [1.902, 3.122, 21.488], [5.226, 1.487, 18.936], [2.725, 8.376, 21.201], [1.613, 10.073, 21.57], [8.966, 1.667, 17.26], [4.264, 1.163, 22.868], [7.788, 10.32, 17.637], [8.776, 4.8, 17.581], [9.634, 8.142, 22.772], [0.382, 6.552, 23.076], [6.691, 10.458, 19.502], [2.802, 4.914, 21.26], [1.339, 3.062, 19.437], [5.79, 1.853, 23.875], [7.946, 6.634, 18.059], [3.72, 4.848, 17.544], [8.659, 3.072, 23.576], [6.938, 6.441, 21.677], [10.271, 4.723, 19.166], [8.048, 0.982, 22.146], [1.776, 10.188, 15.644], [4.331, 5.05, 22.769], [2.461, 10.326, 17.614], [4.754, 5.88, 14.713], [3.957, 6.726, 19.126], [8.672, 9.918, 15.879], [3.488, 3.127, 22.938], [1.322, 6.505, 19.342], [5.416, 4.967, 21.113], [4.362, 7.591, 16.767], [5.56, 6.879, 23.051], [2.742, 1.258, 21.346], [1.695, 6.577, 21.506], [7.382, 3.126, 16.781], [6.571, 6.516, 19.569], [6.02, 4.406, 23.555], [1.086, 1.449, 17.432], [10.328, 1.452, 19.064], [3.685, 1.496, 17.566], [0.14, 8.216, 18.949], [6.849, 2.92, 22.636], [2.894, 2.309, 11.453], [6.017, 6.607, 13.021], [10.227, 1.636, 14.302], [6.323, 5.829, 16.962], [6.497, 7.645, 14.896], [0.946, 7.702, 13.863], [9.428, 10.008, 18.816], [1.727, 9.491, 8.921], [6.935, 8.436, 17.739], [10.311, 9.595, 13.574], [9.57, 7.07, 14.596], [10.343, 0.629, 15.889], [2.514, 7.973, 10.746], [8.353, 8.651, 14.208], [1.645, 3.869, 12.191], [6.434, 1.242, 17.286], [10.114, 5.528, 15.903], [2.929, 0.053, 13.931], [9.578, 4.227, 12.442], [2.968, 4.972, 13.768]]}, "structure_after_r2SCAN": {"cell_angstrom": [10.5, 10.5, 29.0], "elements": "Si Si O O Si O Si O Si Si O O O O O O Si O O Si O O Si O O O O O Si O O O O Si O O Si Si O O Si O Si Si O O Si Si O O O O O O Si O O O O O O O Si O O Si O Si Si O O Si O O O O O O Hf O Hf O O O Hf O O O O O O O Hf O O Hf O O O Hf O Hf Hf Hf Hf O Hf O Hf Hf O Hf O O O O O Hf O O Hf Hf O O Hf Hf O O O O O O O O O Hf Hf O O O Hf O Hf Hf Lu Lu O O O Lu O O O O O Sc O Lu O O Lu Sc O Lu", "tags": "01010000111000011101111001001111111001100001110001010110001110011110111022211112211121111122122211112122122121122121211221212111121112221121111211111111111111111111", "positions_angstrom": [[4.026, 0.804, 6.094], [4.408, 2.814, 14.688], [7.85, 9.579, 5.248], [8.618, 4.244, 14.905], [6.425, 9.243, 6.005], [7.815, 1.216, 8.462], [9.622, 6.257, 5.923], [5.628, 2.714, 8.741], [5.391, 6.936, 15.661], [0.423, 4.772, 11.624], [4.042, 6.438, 12.074], [0.784, 2.546, 5.403], [5.471, 4.987, 5.454], [0.204, 5.222, 5.223], [9.85, 6.064, 7.542], [8.063, 6.802, 9.724], [6.587, 1.655, 9.453], [1.624, 0.835, 12.414], [6.724, 6.075, 7.515], [6.932, 6.013, 9.041], [0.124, 4.746, 9.946], [3.657, 3.93, 10.194], [8.271, 4.026, 13.319], [9.876, 7.841, 5.576], [8.093, 5.905, 5.414], [4.155, 3.348, 13.148], [2.8, 4.302, 5.342], [1.184, 4.244, 7.416], [8.744, 8.105, 10.579], [5.76, 0.336, 9.944], [1.392, 6.672, 8.752], [2.233, 1.614, 9.577], [7.796, 2.454, 13.269], [4.694, 4.017, 9.06], [5.846, 5.13, 9.71], [3.598, 0.368, 7.627], [8.024, 10.09, 8.371], [1.34, 8.093, 9.582], [6.904, 0.129, 12.304], [4.524, 2.376, 5.938], [1.084, 0.961, 5.706], [5.212, 10.276, 5.621], [9.383, 9.387, 5.818], [7.866, 1.467, 12.023], [10.348, 8.084, 10.366], [5.109, 8.699, 11.526], [1.238, 4.073, 5.804], [2.177, 0.593, 8.416], [4.113, 4.438, 7.595], [4.3, 1.202, 14.739], [6.049, 7.687, 5.607], [4.223, 0.586, 12.052], [2.629, 0.649, 5.225], [8.183, 9.42, 9.816], [5.483, 10.324, 11.474], [6.734, 9.429, 7.608], [9.28, 9.691, 7.423], [1.032, 0.646, 7.294], [3.024, 3.511, 15.356], [9.67, 7.619, 17.034], [0.957, 6.168, 12.294], [10.432, 10.447, 5.124], [4.257, 4.004, 6.037], [7.26, 2.293, 10.766], [7.108, 4.951, 12.766], [10.567, 0.742, 12.807], [9.389, 1.018, 11.69], [0.467, 5.274, 8.436], [3.61, 7.966, 11.837], [8.025, 7.935, 11.993], [2.996, 8.637, 13.185], [6.55, 6.152, 5.921], [5.477, 10.173, 22.773], [7.942, 8.754, 21.43], [2.927, 10.296, 22.886], [1.703, 8.638, 17.393], [5.796, 3.384, 15.35], [0.158, 1.499, 20.863], [2.569, 3.437, 17.457], [10.45, 10.324, 22.929], [9.778, 1.75, 22.576], [3.964, 3.445, 19.144], [0.189, 8.623, 20.832], [4.177, 10.192, 18.436], [9.545, 5.087, 22.443], [1.704, 6.48, 15.152], [9.255, 3.286, 19.279], [6.361, 3.642, 18.305], [1.36, 10.47, 19.145], [0.276, 5.132, 20.877], [3.038, 6.954, 22.814], [7.966, 4.902, 21.259], [5.054, 5.174, 18.786], [0.542, 3.413, 22.722], [8.411, 6.779, 22.904], [6.698, 10.358, 21.203], [9.188, 6.853, 19.387], [0.982, 4.998, 17.21], [5.378, 8.749, 20.636], [2.462, 6.746, 17.231], [5.506, 1.697, 20.967], [5.165, 8.501, 18.602], [4.182, 8.636, 22.324], [1.871, 3.409, 21.197], [5.213, 1.78, 18.678], [2.694, 8.663, 20.91], [1.583, 10.359, 21.28], [8.947, 1.903, 17.005], [4.233, 1.45, 22.577], [7.753, 10.566, 17.366], [8.698, 5.063, 17.342], [9.604, 8.429, 22.481], [0.351, 6.839, 22.785], [6.672, 10.732, 19.215], [2.772, 5.201, 20.969], [1.285, 3.323, 19.163], [5.759, 2.14, 23.584], [7.907, 6.902, 17.8], [3.657, 5.116, 17.27], [8.629, 3.359, 23.285], [6.908, 6.728, 21.386], [10.216, 4.976, 18.909], [8.017, 1.269, 21.855], [1.749, 10.389, 15.414], [4.301, 5.337, 22.478], [2.446, 10.585, 17.375], [4.71, 6.026, 14.519], [3.919, 6.994, 18.849], [8.645, 10.169, 15.608], [3.458, 3.414, 22.647], [1.277, 6.756, 19.058], [5.393, 5.246, 20.822], [4.298, 7.845, 16.479], [5.53, 7.166, 22.76], [2.712, 1.545, 21.055], [1.665, 6.863, 21.215], [7.364, 3.337, 16.566], [6.537, 6.815, 19.304], [5.99, 4.692, 23.264], [1.072, 1.708, 17.154], [10.303, 1.711, 18.785], [3.659, 1.762, 17.351], [0.096, 8.475, 18.668], [6.819, 3.207, 22.345], [2.979, 2.355, 11.41], [6.06, 6.633, 12.833], [10.333, 1.782, 14.02], [6.207, 6.058, 16.81], [6.484, 7.761, 14.694], [0.919, 7.83, 13.597], [9.41, 10.25, 18.518], [1.701, 9.499, 8.89], [6.898, 8.694, 17.445], [10.268, 9.706, 13.317], [9.539, 7.237, 14.328], [10.335, 0.846, 15.652], [2.504, 8.045, 10.708], [8.29, 8.833, 14.013], [1.598, 3.796, 12.13], [6.408, 1.489, 17.017], [10.063, 5.741, 15.672], [3.001, 0.121, 13.807], [9.544, 4.292, 12.331], [2.919, 5.084, 13.591]]}, "run_times": ["melt and quench of 2 cells with the learned potential PET-MAD, 64 runs (164 atoms): 2,024 to 5,140 s each on 4 vCPUs (AMD EPYC, Intel Xeon).", "r²SCAN relaxation, 128 runs (164 atoms): 130 to 1,020 s each on 16 vCPUs (AMD EPYC, Intel Xeon).", "HSE06 single point, 4 runs (164 atoms): 425 to 596 s each on 16 vCPUs (AMD EPYC)."]}